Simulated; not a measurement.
{"formula": "Ag2BeSiS4", "space_group": "I-4", "property": "point defect", "of": {"defect": "Al on Be's site"}, "method": {"name": "r²SCAN supercell at one k-point, searched from several starting structures in PBEsol, corrected for its size, and set against HSE06's band edges", "program": "VASP 6.6.1, with our DFT code for the band edges and the permittivity, and pydefect 0.10.1 for the correction", "known_error": "Twenty donors' levels were 0.15 eV from measured ones on average, but the seven deeper than 0.1 eV were 0.4 off and the worst 1.4; formation energies were 0.5 eV off for Schottky and Frenkel pairs, nearly all in halides, and a like calculation of neutral oxygen vacancies was 0.8 eV off."}, "notes": ["Charges from +1 to −1 were calculated, in a supercell of 48 atoms whose images lie 10.1 Å apart. There, at one mean-value k-point, away from Γ, VASP relaxed eleven defect structures with PBEsol, and then, with r²SCAN, the best at each charge that the defect held. A relaxation stops, often at its first step in the second functional, once it is predicted to gain under 4 meV more in the first or 8 meV in the second, and that gain is counted. One that runs out of steps may have up to 50 meV left. The size correction (after Kumagai and Oba) uses a static permittivity of 8.1 to 8.6 by axis.", "The remaining notes are on the crystal's structure and ground state.", "r²SCAN puts Cu's and Ag's filled d levels too high, so such a compound's gap is typically 0.6 to 1.1 eV too narrow, and can close."], "caution": "Some of these results are doubtful; see the notes after them.", "values": {"host_band_gap_eV": 3.38, "stable_charges": [1, -1], "transition_levels": [{"charges": "+1/-1", "above_valence_band_eV": 3.04, "below_conduction_band_eV": 0.34}], "formation_energy_with_fermi_level_at_valence_band_top_eV": {"+1": -0.88, "0": 2.29, "-1": 5.2}, "formation_energy_with_fermi_level_in_mid_gap_eV": 0.81, "growth_for_these_energies": {"favours_the_defect": "most", "chemical_potentials_from_elements_at_0_K_eV": {"Al": -2.5, "Be": -1.87}, "in_equilibrium_with": ["elemental Ag", "solid SiS₂ from the Materials Project", "solid AgAlS₂ from the Materials Project"]}, "capture_of_a_carrier": {"charge_before": -1, "captures": "hole", "zero_phonon_line_eV": 2.91, "relaxation_energy_eV": 0.53, "mean_phonon_energy_meV": 30, "huang_rhys_factor": 18.0, "classical_barrier_to_nonradiative_capture_eV": 2.64, "emission_peak_if_radiative_eV": 2.38, "emission_width_at_300_K_eV": 0.41}}, "structure": {"cell": {"a": 5.63, "c": 9.646}, "sites": [["Ag", "2a", 0, 0, 0], ["Ag", "2c", 0, 0.5, 0.25], ["Be", "2b", 0, 0, 0.5], ["Si", "2d", 0, 0.5, 0.75], ["S", "8g", 0.1858, 0.25, 0.6232]], "relaxed_in": "r²SCAN", "starting_structure": "a calculated one from the Alexandria database"}, "ground_state": {"method": "r²SCAN", "program": "our DFT code", "energy_above_hull_meV_per_atom": 0, "magnetic_order": "none"}, "notes_on_the_results": {"notes": ["Aligned by the mean electrostatic potential, HSE06's valence-band top lies 0.54 eV below r²SCAN's, and its conduction-band bottom 0.16 eV above r²SCAN's, whose gap is 2.68 eV with the supercell's settings. Unless it is said below, a deep level stays put while those edges move, so its depth changes by that edge's shift.", "The level (+1/−1) takes more than one electron at once (negative U), and there the charge 0 lies 0.13 eV higher.", "At a charge of +1, it has 4 S at 2.24 Å, where Be had 4 S at 2.12 Å. At a charge of −1, it has 4 S at 2.33 to 2.70 Å and 1 Ag at 2.52 Å, where Be had 4 S at 2.12 Å, and lies 0.8 Å off the site, and one Ag atom has moved 0.9 Å off its site.", "At a charge of −1 the defect can capture a hole from the valence-band top, which frees 2.91 eV. The atoms then move, by 5.5 amu^½ Å in mass-weighted distance, and give 0.53 eV to phonons, so the emission peaks at 2.38 eV. Of that relaxation, 0.09 eV is the correction for the cell's size, mostly for the ions' polarisation beyond it. The motion and its forces are only those within the cell. By the forces that set off that motion, the phonons' mean energy is 30 meV, and so the Huang–Rhys factor is 18. That makes the band 0.30 eV wide at half its height in the cold, and 0.41 eV at 300 K. The two states' parabolas cross 2.6 eV up, which is the classical barrier to capture without light. Any error in HSE06's gap passes into these energies. This capture is at the level (0/−1), 2.91 eV above the valence-band top and 0.47 eV below the conduction-band bottom. That isn't among the levels above, since the state at a charge of 0 misses being stable by 0.13 eV where it comes nearest. In that state, with one unpaired electron and 54% of the atoms' spin on one Ag, one Al, one Si and one S, it has 4 S at 2.27 to 2.40 Å, where Be had 4 S at 2.12 Å, and lies 0.4 Å off the site, and one Ag atom has moved 0.7 Å towards the defect's site. Stiff modes rule the phonons' mean energy, so the Huang–Rhys factor is a lower bound. In our tests in GaN, this method's emission peaks were 0.15 to 0.9 eV too low.", "These further numbers aren't settled. At a charge of 0 the search for a trapped electron found one that is bound by 0.39 eV, but only 22% of it lies on its leading atom. The distortion that traps the electron costs 1.29 eV, so that its light would peak at 1.70 eV.", "With the Fermi level less than 0.88 eV above the valence-band top its energy is below zero, so it would form until it had pushed the Fermi level back.", "Only the nearest neighbours are listed, so longer bonds may be left out. HSE06 often makes so wide a gap too narrow, by a few tenths of an eV or, in the widest, by over 2 eV, so levels may lie further from one edge or both than is given, and one just inside the true gap may be missed. The edges' error also passes into the formation energies of charged states, and of those with a shallow or localised carrier."]}, "run_times": {"this_property": ["Our DFT code, r²SCAN single point (8 atoms, 4×4×4 k-mesh): 11 s on 4 vCPUs (AMD EPYC 7R43).", "Our DFT code, HSE06 single point with band energies (8 atoms, 4×4×4 k-mesh, bands at 1 k-point): 13 s on 16 vCPUs (AMD EPYC).", "Our DFT code, r²SCAN single point with band energies (8 atoms, 5×5×5 k-mesh, bands at 4 k-points): 7 s on 4 vCPUs (Intel Xeon 6975P-C).", "Our DFT code, r²SCAN DFPT Γ-point phonons, permittivity and Born charges with their ground state (8 atoms, 5×5×5 k-mesh, further k-points of its own for the field's response): 87 s on 4 vCPUs (Intel Xeon Platinum 8488C).", "pydefect, finite-size charge corrections, 17 runs: 2 to 3 s each on 4 vCPUs (AMD EPYC), summing to 39 s.", "Its runs, timed or not, include those on the perfect crystal, and any on an element, but not those behind its hull of competing phases."]}}